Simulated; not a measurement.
{"formula": "C6H10O5", "space_group": "C2", "property": "effective masses", "method": {"name": "r²SCAN+rVV10 without spin–orbit coupling or phonons, as the bare bands' conductivity masses, averaged over each edge's carriers at 300 K", "program": "The DFT code and BoltzTraP2 26.3.1"}, "notes": ["A carrier's mass is the harmonic mean over directions.", "The distance to the next band is the least at one k-point, among the states within 0.1 eV of the edge.", "Coordinates of k are in the reciprocal axes of the conventional cell.", "The remaining notes are on the crystal's structure and ground state.", "In a crystal of molecules, the gap in r²SCAN+rVV10 was typically 35 to 45% narrower than by G₀W₀ in our tests."], "structure": {"cell": {"a": 18.369, "b": 5.727, "c": 6.3, "beta": 92.66}, "sites": [["C", "4c", 0.1117, 0, 0.1983], ["C", "4c", 0.1256, 0.6581, 0.6285], ["C", "4c", 0.1267, 0.6012, 0.3905], ["C", "4c", 0.1304, 0.4492, 0.7739], ["C", "4c", 0.1624, 0.8157, 0.2905], ["C", "4c", 0.1908, 0.8244, 0.6549], ["H", "4c", 0.0197, 0.643, 0.314], ["H", "4c", 0.057, 0.9208, 0.5805], ["H", "4c", 0.0541, 0.2461, 0.3326], ["H", "4c", 0.0825, 0.3387, 0.745], ["H", "4c", 0.0815, 0.9257, 0.0601], ["H", "4c", 0.1318, 0.5062, 0.939], ["H", "4c", 0.1446, 0.1451, 0.143], ["H", "4c", 0.164, 0.4548, 0.3737], ["H", "4c", 0.179, 0.3462, 0.7471], ["H", "4c", 0.1994, 0.7637, 0.1687], ["O", "4c", 0.0598, 0.5321, 0.292], ["O", "4c", 0.0624, 0.788, 0.68], ["O", "4c", 0.0632, 0.0779, 0.3538], ["O", "4c", 0.2075, 0.914, 0.4655], ["O", "4c", 0.2233, 0.8821, 0.8172]], "relaxed_in": "r²SCAN+rVV10", "starting_structure": "a measured one from the Crystallography Open Database"}, "values": {"electron_mass_mₑ": 14, "electron_masses_by_direction_mₑ": {"at 14° from [101]": 6.0, "along b": 43, "at 31° from c": 48}, "electron_density_of_states_mass_mₑ": 15, "effective_density_of_conduction_states_at_300_K_per_cm3": 1.5e+21, "conduction_bottom_at": "zone-boundary point k = (0, 0, 0.5)", "distance_to_the_next_conduction_band_eV": 0.0, "hole_mass_mₑ": 3.2, "hole_masses_by_direction_mₑ": {"at 5° from a": 2.0, "at 5° from the normal to the ab plane": 2.7, "along b": 13}, "hole_density_of_states_mass_mₑ": 3.3, "effective_density_of_valence_states_at_300_K_per_cm3": 1.5e+20, "valence_top_at": "zone-boundary point k = (0, 0, 0.5)", "distance_to_the_next_valence_band_eV": 0.25}, "ground_state": {"method": "r²SCAN+rVV10", "program": "dft", "energy_above_hull_meV_per_atom": 200, "magnetic_order": "none"}, "notes_on_the_results": {"on_the_method": {"known_error": "We have no test on crystals of molecules or on bands as narrow as its electrons' and holes', whose masses depend strongly on the functional, and whose real carriers often hop as small polarons."}}, "run_times": {"this_property": ["r²SCAN+rVV10 single point with band energies, 5 runs (42 atoms, 32 k-points): from 8 s (bands at 24 k-points) to 60 s (bands at 320 k-points) on 16 vCPUs, summing to 2.6 min.", "BoltzTraP2, band interpolation and Boltzmann transport (42 atoms, 4 bands, 331 irreducible k-points): 4 s on 4 vCPUs (AMD EPYC).", "Together these used 42 vCPU-minutes."]}}